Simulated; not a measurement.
{"formula": "Rb3Lu(PO4)2", "space_group": "P-3m1", "property": "elastic stiffness", "method": {"name": "r²SCAN, from the stresses under small strains with the atoms relaxed, at 0 K", "program": "dft", "known_error": "In our tests of r²SCAN on semiconductors and insulators without moments, the bulk modulus was typically 6% from the measured one (167 crystals), and the shear modulus 4%, mostly too high (57)."}, "notes": ["The remaining notes are on the crystal's structure and ground state.", "The gap in r²SCAN is typically 20 to 30% too narrow, by our tests."], "caution": "Some of these results are doubtful; see the notes after them.", "values": {"bulk_modulus_GPa": null, "shear_modulus_GPa": null, "young_modulus_GPa": null, "poisson_ratio": null, "elastically_stable": null, "elastic_constants_GPa": null, "density_g_per_cm3": 4.63}, "structure": {"cell": {"a": 5.644, "c": 8.08}, "sites": [["Rb", "1a", 0, 0, 0], ["Rb", "2d", "1/3", "2/3", 0.2467], ["Lu", "1b", 0, 0, 0.5], ["P", "2d", "1/3", "2/3", 0.7221], ["O", "2d", "1/3", "2/3", 0.9097], ["O", "6i", 0.1841, 0.8159, 0.6563]], "relaxed_in": "r²SCAN", "starting_structure": "a calculated one from the Materials Project"}, "ground_state": {"method": "r²SCAN", "program": "dft", "energy_above_hull_meV_per_atom": 0, "magnetic_order": "none"}, "notes_on_the_results": {"notes": ["A strain of about 1% moves atoms by up to 0.29 Å, too far for the stresses to be taken as linear in it, so there are no reliable elastic constants. The crystal is very soft along that motion, or unstable. Atoms of the site O2, counting that element's sites in the structure's order, move furthest, one of them roughly along [011], under the strain ε₃ = +1%, ε₄ = +0.8%, ε₅ = −1.3% (x along a and y in the plane of a and b).", "A linear fit to the stresses all the same gives, in GPa, C₁₁ = 128, C₁₂ = 20.1, C₁₃ = 53.4, C₃₃ = 65.0, C₄₄ = 4.9, C₁₄ = −22.5 (atoms relaxed under strains of about 1%, x along a and y in the plane of a and b). By those the crystal would be mechanically unstable. These numbers may be far off, and don't count as results."]}, "run_times": {"this_property": ["r²SCAN relaxation in a fixed cell for the elastic constants, 4 runs (14 atoms, 100 k-points): from 18 s (8 steps) to 23 s (9 steps) on 16 vCPUs (AMD EPYC), summing to 83 s."]}}